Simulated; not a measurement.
{"formula": "KSnAsS5", "space_group": "Pbam", "property": "band gap", "method": {"name": "HSE06, without phonons or spin–orbit coupling, but for the values that name the coupling", "program": "dft", "known_error": "In our tests on 150 semiconductors to which it gave 1 to 4 eV, HSE06 missed the measured gap by 0.3 eV on average, and was up to about 1 eV too narrow in ionic ones."}, "notes": ["The change that spin–orbit coupling makes to the gap is from HSE06 made self-consistent with it.", "Coordinates of k are in the reciprocal axes of the conventional cell."], "values": {"band_gap_eV": 2.61, "gap_type": "indirect", "valence_top_at": "Γ", "conduction_bottom_at": "zone-boundary point k = (0.5, 0, 0)", "least_direct_gap_eV": 2.67, "least_direct_gap_at": "zone-boundary point k = (0.5, 0, 0)", "band_gap_with_spin_orbit_eV": 2.61, "least_direct_gap_with_spin_orbit_eV": 2.67}, "structure": {"cell": {"a": 8.121, "b": 13.799, "c": 7.44}, "sites": [["K", "4g", 0.1079, 0.339, 0], ["Sn", "4e", 0, 0, 0.233], ["As", "4h", 0.2006, 0.7744, 0.5], ["S", "4g", 0.212, 0.0397, 0], ["S", "4h", 0.1288, 0.4083, 0.5], ["S", "4h", 0.2164, 0.0238, 0.5], ["S", "8i", 0.049, 0.816, 0.263]], "relaxed_in": "r²SCAN+rVV10", "starting_structure": "a measured one from the Crystallography Open Database"}, "measured": ["The measured optical gap is 2.11 eV, at an unstated temperature, by diffuse reflectance, on a powder, taken here to be of the form with space group Pbam (Iyer, thesis, 2004).", "A measured optical gap includes the effect of vibrations, which usually narrow it, by as much as 1 eV in the widest gaps. The exciton's binding lowers it too, and only some calculations include that. It can lie above a calculated one where the gap is indirect or forbidden, or where it is read from a Tauc plot, which depends on the kind of transition that is assumed."], "ground_state": {"method": "r²SCAN+rVV10", "program": "dft", "energy_above_hull_meV_per_atom": 1, "band_gap_eV": 2.04, "band_gap_with_spin_orbit_eV": 2.04, "magnetic_order": "none"}, "run_times": {"this_property": ["HSE06 single point with band energies (32 atoms, 12 k-points, bands at 7 k-points): 36 s on 32 vCPUs (AMD EPYC).", "HSE06 single point with band energies (32 atoms, 4 k-points, bands at 1 k-point): 17 s on 16 vCPUs (AMD EPYC).", "HSE06+SOC single point with band energies (32 atoms, 4 k-points, bands at 1 k-point): 75 s on 32 vCPUs (AMD EPYC).", "Together these used 64 vCPU-minutes."]}}